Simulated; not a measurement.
{"formula": "La3RhGa2", "space_group": "Pnma", "property": "orbital make-up of the electronic states", "method": {"name": "r²SCAN, with Löwdin's projections of the states", "program": "our DFT code", "known_error": "In our tests on 61 crystals, our DFT code and VASP agreed within 0.05 eV on a centre and 1 point on a share nine times in ten, but another choice of orbitals often changes a share by 10 to 60% of itself, and typically moves a centre by 0.1 eV, or by 0.3 for an early metal's d and 0.7 for a metal's p."}, "notes": ["Our DFT code projects the states on free atoms' orbitals, made orthogonal by Löwdin's method, and our own script averages over energy, so counts and shares are approximate.", "A shell's centre is the mean energy of the middle 80% of its filled states, over all its element's atoms, and its marks are the means around their 10% and 90% points. Its count includes its share of the bonds, so a formally empty shell has one too.", "Energies are from the Fermi level, and states are counted down to −12 eV, or −17 for La 5d, Ga 4s and Ga 4p. A shell may have gaps between its marks, so its centre is a mean and needn't be a level. Weight in a distant band can pull a mark far out, and the centre too.", "Densities of states are of both spins, and are converged to about 5%, except beside narrow peaks and in dips. Those at the Fermi level are averaged over about 0.1 eV, so beside a steep edge they take in its tail.", "The rest of the states lies in shells that aren't named, such as most elements' outer s, or in no orbital, as between the atoms. Most metals' empty p shells aren't projected on, so their neighbours' counts and shares take in part of that weight.", "The d shell of La is wide enough to take in part of the neighbours' states, so its weight in the filled states and at the Fermi level can be too high.", "The f shell of La is empty in the free atom, so its count is mixed in from other states, and its weight in the filled states and at the Fermi level depends much on the projection."], "values": {"filled_shells": {"La 5d": {"electrons_per_atom": 2.1, "centre_eV": -1.66, "lower_mark_eV": -5.1, "upper_mark_eV": -0.2}, "La 4f": {"electrons_per_atom": 0.1, "centre_eV": -1.36, "lower_mark_eV": -3.6, "upper_mark_eV": -0.2}, "Rh 4d": {"electrons_per_atom": 8.3, "centre_eV": -2.57, "lower_mark_eV": -3.2, "upper_mark_eV": -1.6}, "Ga 4s": {"electrons_per_atom": 1.2, "centre_eV": -5.95, "lower_mark_eV": -6.5, "upper_mark_eV": -3.5}, "Ga 4p": {"electrons_per_atom": 2.1, "centre_eV": -1.35, "lower_mark_eV": -3.0, "upper_mark_eV": -0.2}}, "states_at_the_fermi_level_per_eV_per_atom": 0.79, "mean_states_per_eV_per_atom_in_ranges_from_the_fermi_level": {"−1.5 to 0 eV": 0.84, "−0.3 to 0 eV": 1.03, "0 to 0.3 eV": 0.71, "0 to 1.5 eV": 0.92}, "shares_at_the_fermi_level_percent": {"La 5d": 45, "Ga 4p": 35, "Rh 4d": 8, "La 4f": 5, "Ga 4s": 1, "the rest": 6}, "states_at_the_fermi_level_per_eV_per_atom_of_its_element": {"La 5d": 0.71, "La 4f": 0.084, "Rh 4d": 0.37, "Ga 4s": 0.017, "Ga 4p": 0.83}}, "structure": {"cell": {"a": 12.566, "b": 4.214, "c": 12.395}, "sites": [["La", "4c", 0.0436, 0.25, 0.1285], ["La", "4c", 0.2353, 0.25, 0.7921], ["La", "4c", 0.3846, 0.25, 0.0477], ["Rh", "4c", 0.1383, 0.25, 0.3783], ["Ga", "4c", 0.3085, 0.25, 0.4991], ["Ga", "4c", 0.486, 0.25, 0.8109]], "relaxed_in": "r²SCAN", "starting_structure": "a calculated one from the Alexandria database"}, "ground_state": {"method": "r²SCAN", "program": "our DFT code", "energy_above_hull_meV_per_atom": 33, "magnetic_order": "none"}, "notes_on_the_results": {"notes": ["Within 1.5 eV of the Fermi level the density of states, per eV and atom and averaged over about 0.1 eV, is highest (1.17) at −0.35 eV. Within 1.5 eV of the Fermi level it is lowest (0.41) at the lower end of that range."]}, "run_times": {"this_property": ["Our DFT code, r²SCAN single point with density of states (24 atoms, 81 k-points, 576-point k-mesh for the density of states): 4.7 min on 16 vCPUs (Intel Xeon)."]}}